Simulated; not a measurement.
{"formula": "Ba2Fe(HP2O7)(P2O7)", "space_group": "P1", "property": "effective masses", "method": {"name": "r²SCAN+U without spin–orbit coupling or phonons, as the bare bands' conductivity masses, averaged over each edge's carriers at 300 K", "program": "The DFT code and BoltzTraP2 26.3.1"}, "notes": ["A carrier's mass is the harmonic mean over directions.", "The distance to the next band is the least at one k-point, among the states within 0.1 eV of the edge.", "A density-of-states mass is that of one band with both spins which would hold as many carriers.", "The moments are held in their order, which a real crystal may have lost at 300 K. Another order, even of nearly the same energy, can halve or double a heavy mass.", "Values are capped at 50 mₑ. A heavier mass is only rough, and the interpolation's noise can make it far too light.", "These masses can depend strongly on the U, and with the same U two codes differed by a quarter in one of our tests. Real carriers in such a crystal may hop as small polarons, which are left out.", "Coordinates of k are in the reciprocal axes of the conventional cell.", "The remaining notes are on the crystal's structure and ground state.", "In our tests on oxides, the gap in r²SCAN with a U missed measured ones by 0.5 eV on average, and was about as often too wide as too narrow.", "r²SCAN+U can choose the wrong magnetic order, or give one to a crystal that really has none."], "caution": "Some of these results are doubtful; see the notes after them.", "values": {"electron_mass_mₑ": "over 50", "electron_masses_by_direction_mₑ": {"along a": 33, "at 11° from [01−1]": "over 50", "at 21° from the normal to the ac plane": "over 50"}, "electron_density_of_states_mass_mₑ": 21, "effective_density_of_conduction_states_at_300_K_per_cm3": 2.4e+21, "conduction_bottom_at": "zone-boundary point k = (0.5, −0.5, 0.5)", "distance_to_the_next_conduction_band_of_its_spin_eV": 0.01, "distance_to_the_conduction_bottom_of_the_other_spin_eV": 3.31, "hole_mass_mₑ": 11, "hole_masses_by_direction_mₑ": {"at 17° from c": 6.8, "at 26° from the normal to the bc plane": 8.2, "at 21° from [1−1−1]": "over 50"}, "hole_density_of_states_mass_mₑ": 6.7, "effective_density_of_valence_states_at_300_K_per_cm3": 4.3e+20, "valence_top_at": "zone-boundary point k = (0, 0.5, −0.5)", "distance_to_the_next_valence_band_of_its_spin_eV": 0.08, "distance_to_the_valence_top_of_the_other_spin_eV": 0.13}, "structure": {"cell": {"a": 4.843, "b": 7.591, "c": 8.648, "alpha": 108.15, "beta": 97.32, "gamma": 105.78}, "sites": [["Ba", "1a", 0, 0, 0], ["Ba", "1a", 0.2981, 0.9473, 0.4812], ["Fe", "1a", 0.1435, 0.4686, 0.7335], ["H", "1a", 0.1795, 0.4936, 0.2275], ["P", "1a", 0.5316, 0.6401, 0.1096], ["P", "1a", 0.599, 0.283, 0.8776], ["P", "1a", 0.6937, 0.6537, 0.5942], ["P", "1a", 0.7669, 0.2935, 0.3585], ["O", "1a", 0.3137, 0.6248, 0.2269], ["O", "1a", 0.3702, 0.6024, 0.6014], ["O", "1a", 0.4083, 0.3064, 0.7353], ["O", "1a", 0.4058, 0.6762, 0.9562], ["O", "1a", 0.4704, 0.1371, 0.2709], ["O", "1a", 0.4876, 0.0778, 0.8786], ["O", "1a", 0.5587, 0.4248, 0.05], ["O", "1a", 0.7249, 0.5082, 0.4232], ["O", "1a", 0.8043, 0.8583, 0.5908], ["O", "1a", 0.8211, 0.7954, 0.2052], ["O", "1a", 0.8873, 0.2615, 0.5181], ["O", "1a", 0.8855, 0.634, 0.739], ["O", "1a", 0.9239, 0.3408, 0.8756], ["O", "1a", 0.9796, 0.3128, 0.2463]], "relaxed_in": "r²SCAN+U (U = 2.5 eV on Fe)", "starting_structure": "a calculated one from the Alexandria database"}, "ground_state": {"method": "r²SCAN+U", "program": "dft", "energy_above_hull_meV_per_atom": 0, "magnetic_order": "ferromagnetic", "kind_of_order_is_decided_in_this_method": false}, "notes_on_the_results": {"notes": ["Electrons, whose edge lies at the zone-boundary point k = (0.5, −0.5, 0.5): 33.1 mₑ along a, 450 at 11° from [01−1] and 580 at 21° from the normal to the ac plane, with a harmonic mean of 88. Their density-of-states mass, that of one band with both spins which would hold as many carriers as all their valleys do, is 21.2 mₑ. At the edge's own wavevector, the next band of its spin lies 0.07 eV higher. Among the states within 0.1 eV of the edge, that vertical distance falls to about 0.01 eV. The other spin's edge lies about 3.31 eV higher.", "Holes, whose edge lies at the zone-boundary point k = (0, 0.5, −0.5): 6.80 mₑ at 17° from c, 8.19 at 26° from the normal to the bc plane and 63 at 21° from [1−1−1], with a harmonic mean of 10.5. Their density-of-states mass, that of one band with both spins which would hold as many carriers as all their valleys do, is 6.70 mₑ. At the edge's own wavevector, the next band of its spin lies 0.23 eV lower. Among the states within 0.1 eV of the edge, that vertical distance falls to about 0.08 eV. The other spin's edge lies about 0.13 eV lower.", "The remaining notes are on the crystal's structure and ground state.", "The magnetic order is undecided, since the lowest states are too close to rank with confidence.", "The gap depends on the order: in r²SCAN+U and on the same k-points, another state, with opposed spins and no net moment, has a gap that is 0.05 eV wider."], "on_the_method": {"known_error": "We have no test on magnets or on bands as narrow as its electrons' and holes', whose masses depend strongly on the functional and the U, and whose real carriers often hop as small polarons."}}, "run_times": {"this_property": ["r²SCAN+U single point with band energies, 4 runs (22 atoms, 160 k-points, spin-polarised): from 90 s (bands at 122 k-points) to 2.4 min (bands at 320 k-points) on 16 vCPUs (Intel Xeon), summing to 7.6 min.", "BoltzTraP2, band interpolation and Boltzmann transport (22 atoms, 10 bands, 390 irreducible k-points): 6 s on 4 vCPUs (AMD EPYC).", "Together these used 2.0 vCPU-hours."]}}